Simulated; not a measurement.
{"material": "amorphous SiO₂/largely crystalline HfO₂ with an oxide layer of 50% Ge and 50% Nb", "family": "dipole layers between amorphous silica and largely crystalline hafnia", "design": {"dopant": "Nb", "codopant": "Ge", "share": 50}, "added_cations_1e14_per_cm2": {"Ge": 3.63, "Nb": 3.63}, "method": "Learned potentials made this structure. NEP89 quenched the two films, and PET-MAD relaxed them, and then, with every mass set to 25 u, melted the middle of the stack at 5000 K, held it at 3200 K for 4.5 ps, cooled it to 1400 K in 9 ps and then to 100 K, and relaxed it. r²SCAN at 500 eV (PAW, Γ point, dipole correction) then relaxed it for up to 12 steps, towards 0.12 eV/Å. Atoms tagged 0 stayed where the potentials put them, and those tagged 2 moved as one body. The undoped stacks' and crystalline oxides' values were calculated beforehand in the DFT code, with the same PAW files. A threshold shift is the vacuum step of a blank, which is the same stack with a layer of HfO₂, less this stack's.", "check_against_measurements": "This method missed its check: for six elements, differences between mean shifts were 0.32 V off, where 0.25 was allowed and predicting no change gives 0.44. That supports a large change's direction, and not its size. The other quantities are unchecked. No measured shift was compared for Ge. No measured shift was compared for Nb.", "limits": "There is no silicon channel, gate metal or fixed charge, and the layer was put at the interface by hand. The potentials have no explicit long-range electrostatics. PET-MAD's energies favour large dipoles more than r²SCAN's do, so it probably exaggerates differences between layers. The slab's free faces can set its gap. The melt's height is fixed by an assumed volume for each oxide, which the added thickness mostly repeats.", "note": "This is one small glass. Its step scatters from glass to glass by 0.6 to 1.2 V, depending on the layer, so only the mean of many is a prediction. A state's shares are as the DFT code divides it among the atoms, and another division would give other shares.", "zero_of_the_shifts": "The blank only adds HfO₂ to HfO₂, which should shift nothing, yet its vacuum step lies 0.26 ± 0.05 V from that of the stack with no layer, for an unknown cause. So the zero of these shifts is unsure by about that much, and those from the blank were mostly more negative than the measured ones. This layer's mean shift is negative from the blank and positive from the stack with no layer, so the calculation doesn't show which way it moves a threshold.", "threshold_shift_of_all_cells_V": {"mean": -0.135, "standard_error": 0.064, "cells": 125, "mean_from_the_stack_with_no_layer": 0.124}, "r2SCAN": {"vacuum_step_hafnia_less_silica_eV": -1.197, "slab_gap_eV": 3.493, "highest_filled_state_shares": {"O": 0.95, "Si": 0.0, "Hf": 0.04, "Nb": 0.0, "Ge": 0.0}, "lowest_empty_state_shares": {"O": 0.31, "Si": 0.0, "Hf": 0.12, "Nb": 0.57, "Ge": 0.0}, "threshold_shift_V": 0.095, "largest_force_left_eV_per_angstrom": 0.081, "dopants": {"Ge": {"effective_coordination_number": 4.16, "oxygen_bond_angstrom": 1.759, "share_of_its_oxygens_on_Si": 0.38, "share_of_its_oxygens_on_Hf": 0.56}, "Nb": {"effective_coordination_number": 4.31, "oxygen_bond_angstrom": 1.897, "share_of_its_oxygens_on_Si": 0.22, "share_of_its_oxygens_on_Hf": 0.5}}, "Si_O_Si_bridges": 43, "oxygens_on_one_Si": 10, "O_O_bonds": 0}, "structure_from_the_learned_potentials": {"cell_angstrom": [10.5, 10.5, 29.0], "elements": "O Si O Si O O Si Si O Si O Si O O O O Si O O O O Si Si O O O Si O O O O O Si O O O O Si O O O O Si O O Si Si Si O O O Si O O Si O O O O O O Si Si O O O O O Si Si Si Si O O O O O Hf O Hf O Hf O O O O Hf O O O Hf O O O Hf Hf O O O O O Hf O O O Hf O O O O O Hf Hf Hf Hf Hf Hf O O Hf O O O O Hf Hf O Hf O O Hf O Hf O O O O Hf Hf Hf O O O O O Nb O Ge O O O O O O Nb O O O O O O O Ge O Ge Nb Nb Ge O O", "tags": "11000111100000111010100001100110101010001001010000001100100111111111110012121112111122121221121111122122122212211212212221221212222211112212121111111111111111111111111111", "positions_angstrom": [[1.947, 5.228, 14.84], [6.761, 1.154, 10.421], [5.775, 4.204, 5.377], [0.482, 7.724, 6.02], [7.397, 4.171, 7.387], [3.12, 4.522, 9.888], [4.295, 10.442, 11.846], [3.304, 2.117, 13.925], [8.087, 1.369, 11.4], [7.151, 4.893, 5.94], [1.87, 5.605, 8.255], [2.647, 4.184, 8.266], [4.549, 8.046, 6.278], [10.038, 4.964, 7.252], [6.831, 2.461, 9.46], [6.719, 5.378, 10.629], [6.132, 6.617, 9.74], [0.224, 9.252, 5.476], [7.317, 7.76, 9.692], [6.677, 8.81, 7.391], [5.439, 1.0, 11.318], [1.114, 0.074, 5.928], [10.056, 5.0, 5.62], [2.691, 8.866, 8.181], [0.391, 0.531, 7.296], [3.375, 5.669, 12.257], [3.329, 6.021, 10.662], [0.072, 7.45, 7.596], [1.223, 1.496, 5.147], [10.159, 5.774, 9.774], [9.296, 9.393, 11.855], [8.544, 4.627, 5.116], [2.415, 8.839, 9.803], [0.797, 4.043, 5.14], [1.318, 9.265, 12.756], [3.434, 2.932, 5.431], [6.89, 10.316, 9.549], [5.918, 7.465, 6.909], [4.088, 4.281, 7.53], [10.306, 6.548, 5.138], [6.725, 7.013, 12.751], [8.363, 1.619, 7.482], [0.286, 5.98, 8.276], [9.846, 3.422, 10.966], [2.669, 10.062, 5.982], [7.145, 5.561, 12.209], [9.507, 0.617, 8.104], [7.537, 9.067, 8.736], [5.611, 6.534, 8.201], [2.092, 7.518, 5.968], [8.942, 9.605, 8.209], [4.738, 3.371, 6.334], [8.747, 5.466, 12.135], [9.897, 1.303, 9.492], [7.131, 2.637, 7.871], [1.788, 3.089, 7.394], [0.76, 5.294, 12.16], [5.706, 2.26, 7.104], [6.842, 6.506, 5.972], [6.504, 4.473, 13.258], [3.449, 9.861, 10.576], [9.624, 1.852, 10.956], [5.622, 4.19, 14.588], [4.719, 6.847, 10.468], [4.717, 5.447, 15.016], [2.317, 7.276, 10.307], [3.529, 0.802, 13.005], [0.954, 9.49, 10.154], [0.317, 9.816, 11.614], [9.994, 5.018, 11.222], [1.808, 2.898, 5.756], [3.081, 8.616, 6.616], [2.801, 7.769, 14.332], [2.094, 8.967, 23.88], [8.56, 7.86, 19.667], [5.594, 8.965, 23.876], [6.021, 7.728, 19.694], [0.023, 7.322, 19.821], [2.138, 4.918, 20.248], [3.845, 2.568, 23.442], [4.907, 9.101, 12.483], [4.078, 7.067, 19.793], [5.537, 0.395, 15.52], [5.483, 5.243, 20.275], [3.847, 4.037, 22.051], [7.346, 4.036, 22.06], [5.68, 1.834, 16.879], [2.103, 6.524, 23.825], [3.989, 5.704, 18.328], [0.344, 4.04, 22.064], [7.344, 2.563, 23.447], [2.678, 0.454, 17.921], [5.844, 10.472, 20.3], [9.094, 6.523, 23.832], [3.88, 3.943, 19.257], [2.202, 8.889, 18.021], [10.491, 7.26, 15.094], [4.723, 2.829, 14.442], [5.299, 2.476, 19.623], [2.098, 3.716, 23.872], [7.348, 1.311, 21.861], [7.332, 6.095, 19.614], [3.852, 6.565, 21.866], [0.337, 1.314, 21.866], [7.264, 9.603, 13.845], [5.597, 5.154, 22.348], [0.342, 9.286, 22.066], [7.347, 6.564, 21.87], [9.279, 5.386, 20.276], [3.843, 9.285, 22.06], [9.092, 3.714, 23.88], [0.494, 4.14, 19.309], [3.977, 0.58, 19.611], [3.846, 7.816, 23.453], [0.5, 5.666, 16.291], [0.344, 7.819, 23.46], [9.094, 5.155, 22.356], [5.106, 0.232, 17.907], [5.596, 1.271, 23.812], [7.344, 7.816, 23.456], [3.843, 1.31, 21.86], [2.023, 7.472, 19.596], [7.346, 9.283, 22.062], [5.596, 6.521, 23.826], [0.227, 0.741, 19.532], [0.343, 2.567, 23.45], [8.341, 1.8, 14.013], [5.595, 10.399, 22.343], [0.346, 6.566, 21.874], [9.092, 8.967, 23.884], [2.093, 10.403, 22.349], [5.592, 3.713, 23.873], [7.539, 2.194, 19.728], [3.944, 2.88, 17.41], [9.196, 4.755, 16.182], [7.36, 1.465, 17.968], [2.092, 1.275, 23.817], [9.093, 10.403, 22.35], [7.214, 9.34, 19.248], [2.097, 5.156, 22.35], [7.017, 9.072, 17.327], [9.09, 1.272, 23.823], [2.109, 2.617, 19.254], [0.302, 9.21, 18.83], [2.018, 0.132, 20.324], [0.892, 8.807, 14.617], [2.433, 1.825, 15.282], [5.508, 9.426, 16.519], [7.522, 4.026, 18.693], [2.092, 6.98, 16.841], [0.098, 0.996, 11.951], [2.461, 3.15, 13.011], [3.812, 9.054, 19.325], [9.654, 2.627, 19.702], [8.685, 0.21, 13.403], [1.162, 3.914, 17.323], [6.527, 3.771, 15.963], [0.102, 6.001, 18.311], [4.063, 8.416, 16.932], [7.184, 6.25, 17.598], [8.793, 0.168, 20.085], [1.634, 9.503, 16.1], [6.077, 8.403, 13.529], [5.458, 8.052, 15.128], [2.115, 4.849, 13.144], [3.628, 6.933, 15.652], [1.97, 2.068, 17.133], [7.698, 4.709, 17.018], [10.003, 10.104, 14.596], [0.313, 1.366, 17.6]]}, "structure_after_r2SCAN": {"cell_angstrom": [10.5, 10.5, 29.0], "elements": "O Si O Si O O Si Si O Si O Si O O O O Si O O O O Si Si O O O Si O O O O O Si O O O O Si O O O O Si O O Si Si Si O O O Si O O Si O O O O O O Si Si O O O O O Si Si Si Si O O O O O Hf O Hf O Hf O O O O Hf O O O Hf O O O Hf Hf O O O O O Hf O O O Hf O O O O O Hf Hf Hf Hf Hf Hf O O Hf O O O O Hf Hf O Hf O O Hf O Hf O O O O Hf Hf Hf O O O O O Nb O Ge O O O O O O Nb O O O O O O O Ge O Ge Nb Nb Ge O O", "tags": "11000111100000111010100001100110101010001001010000001100100111111111110012121112111122121221121111122122122212211212212221221212222211112212121111111111111111111111111111", "positions_angstrom": [[2.131, 4.995, 14.735], [6.788, 1.157, 10.423], [5.775, 4.204, 5.377], [0.482, 7.724, 6.02], [7.397, 4.171, 7.387], [3.119, 4.482, 9.873], [4.34, 10.366, 11.729], [3.34, 1.977, 13.749], [8.106, 1.381, 11.404], [7.151, 4.893, 5.94], [1.87, 5.605, 8.255], [2.647, 4.184, 8.266], [4.549, 8.046, 6.278], [10.038, 4.964, 7.252], [6.842, 2.46, 9.456], [6.848, 5.288, 10.493], [6.202, 6.564, 9.709], [0.224, 9.252, 5.476], [7.35, 7.741, 9.667], [6.677, 8.81, 7.391], [5.449, 0.995, 11.286], [1.114, 0.074, 5.928], [10.056, 5.0, 5.62], [2.691, 8.866, 8.181], [0.391, 0.531, 7.296], [3.482, 5.551, 12.213], [3.399, 5.97, 10.642], [0.072, 7.45, 7.596], [1.223, 1.496, 5.147], [10.18, 5.738, 9.769], [9.259, 9.331, 11.709], [8.544, 4.627, 5.116], [2.429, 8.804, 9.782], [0.797, 4.043, 5.14], [1.287, 9.097, 12.64], [3.434, 2.932, 5.431], [6.907, 10.312, 9.561], [5.918, 7.465, 6.909], [4.088, 4.281, 7.53], [10.306, 6.548, 5.138], [6.783, 6.884, 12.585], [8.363, 1.619, 7.482], [0.286, 5.98, 8.276], [9.968, 3.355, 10.971], [2.669, 10.062, 5.982], [7.224, 5.431, 12.088], [9.507, 0.617, 8.104], [7.537, 9.067, 8.736], [5.611, 6.534, 8.201], [2.092, 7.518, 5.968], [8.942, 9.605, 8.209], [4.738, 3.371, 6.334], [8.825, 5.369, 12.114], [9.909, 1.27, 9.499], [7.131, 2.637, 7.871], [1.788, 3.089, 7.394], [0.857, 5.265, 12.112], [5.706, 2.26, 7.104], [6.842, 6.506, 5.972], [6.583, 4.303, 13.079], [3.458, 9.873, 10.463], [9.658, 1.801, 10.97], [5.708, 3.986, 14.409], [4.812, 6.746, 10.484], [4.854, 5.257, 14.87], [2.409, 7.249, 10.309], [3.527, 0.618, 12.906], [0.953, 9.428, 10.086], [0.291, 9.713, 11.536], [10.076, 4.957, 11.203], [1.808, 2.898, 5.756], [3.081, 8.616, 6.616], [2.817, 7.545, 14.125], [2.254, 8.63, 23.632], [8.699, 7.557, 19.399], [5.754, 8.628, 23.628], [6.172, 7.423, 19.433], [0.169, 7.055, 19.612], [2.292, 4.621, 20.01], [4.005, 2.231, 23.194], [4.968, 8.978, 12.229], [4.222, 6.771, 19.56], [5.589, 0.212, 15.328], [5.634, 4.924, 20.022], [4.007, 3.7, 21.803], [7.506, 3.699, 21.812], [5.819, 1.593, 16.716], [2.263, 6.187, 23.576], [4.117, 5.418, 18.097], [0.504, 3.703, 21.816], [7.504, 2.226, 23.199], [2.826, 0.184, 17.702], [6.027, 10.17, 20.056], [9.254, 6.186, 23.584], [4.014, 3.654, 19.006], [2.33, 8.625, 17.828], [10.566, 6.959, 14.926], [4.772, 2.669, 14.198], [5.448, 2.164, 19.327], [2.258, 3.379, 23.624], [7.508, 0.974, 21.612], [7.479, 5.789, 19.365], [4.013, 6.229, 21.618], [0.497, 0.977, 21.618], [7.233, 9.544, 13.61], [5.757, 4.818, 22.1], [0.502, 8.949, 21.818], [7.507, 6.227, 21.621], [9.418, 5.057, 20.039], [4.003, 8.948, 21.811], [9.252, 3.378, 23.632], [0.61, 3.849, 19.12], [4.134, 0.261, 19.385], [4.006, 7.48, 23.205], [0.628, 5.402, 16.131], [0.504, 7.482, 23.212], [9.254, 4.819, 22.108], [5.243, -0.052, 17.689], [5.756, 0.935, 23.564], [7.504, 7.479, 23.208], [4.003, 0.974, 21.612], [2.17, 7.206, 19.394], [7.506, 8.946, 21.814], [5.756, 6.184, 23.578], [0.371, 0.438, 19.314], [0.503, 2.231, 23.202], [8.428, 1.652, 14.061], [5.755, 10.062, 22.095], [0.506, 6.229, 21.626], [9.252, 8.63, 23.636], [2.253, 10.066, 22.101], [5.752, 3.377, 23.625], [7.693, 1.857, 19.499], [4.06, 2.618, 17.184], [9.35, 4.442, 15.966], [7.518, 1.104, 17.76], [2.253, 0.939, 23.569], [9.253, 10.066, 22.102], [7.355, 9.035, 18.959], [2.257, 4.819, 22.102], [7.1, 8.764, 17.04], [9.25, 0.936, 23.575], [2.216, 2.313, 19.047], [0.42, 8.917, 18.614], [2.17, -0.212, 20.076], [0.91, 8.545, 14.48], [2.473, 1.67, 15.088], [5.582, 9.202, 16.285], [7.664, 3.699, 18.436], [2.192, 6.746, 16.668], [0.094, 0.889, 11.958], [2.497, 2.988, 12.803], [3.986, 8.755, 19.09], [9.791, 2.315, 19.486], [8.739, 0.096, 13.362], [1.278, 3.637, 17.149], [6.63, 3.508, 15.745], [0.237, 5.73, 18.121], [4.136, 8.19, 16.696], [7.351, 5.957, 17.358], [8.94, -0.149, 19.849], [1.692, 9.265, 15.923], [6.114, 8.285, 13.298], [5.49, 7.891, 14.87], [2.213, 4.688, 13.021], [3.69, 6.718, 15.425], [2.069, 1.791, 16.95], [7.848, 4.408, 16.78], [9.956, 9.781, 14.526], [0.426, 1.06, 17.387]]}, "run_times": ["melt and quench of 2 cells with the learned potential PET-MAD, 64 runs (170 atoms): 2,487 to 5,472 s each on 4 vCPUs (AMD EPYC, Intel Xeon).", "r²SCAN relaxation, 128 runs (170 atoms): 121 to 1,749 s each on 16 vCPUs (AMD EPYC, Intel Xeon).", "HSE06 single point, 4 runs (170 atoms): 461 to 986 s each on 16 vCPUs (AMD EPYC, Intel Xeon)."]}